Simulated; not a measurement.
{"title": "Infrared bands before and after a step. Ligand exchange on a hydrogen-ended face, on Si(111), with one H on each top Si atom: MoO₂Cl₂ binds at Si–H and loses Cl as HCl", "sort": "ligand exchange on a hydrogen-ended face", "process": "Steps of this sort occur in a precursor's half-cycle of atomic layer deposition. These molecules and this surface are one of many combinations that were calculated for comparison, and need not be a working process.", "equation": "Si–H* + MoO₂Cl₂ → Si–MoO₂Cl* + HCl", "notation": "A star marks what is bound to the surface.", "surface": "Si(111), with one H on each top Si atom", "molecules": ["MoO₂Cl₂, dichlorodioxomolybdenum", "HCl, hydrogen chloride"], "series": [{"series": "on several surfaces: MoO₂Cl₂ binds at X–H and loses Cl as HCl", "what_changes": "the surface", "here": "Si(111), with one H on each top Si atom"}], "method": {"structures": "The slab was cut from the bulk crystal, with 3 bilayers and an H-capped back. The lowest bilayer and its H are held. The cell has r²SCAN+rVV10's own lattice constants. A learned potential (or in a few steps a rule) proposed the step's product, and r²SCAN+rVV10 in our DFT code relaxed it and the surface before the step. Lower forms may exist. The periodic cell is 11.53 by 11.53 Å at 120°, with about 10 Å of vacuum along z. For this record each method relaxed all but the 27 held atoms again, in that same cell, by our quasi-Newton optimiser on VASP's forces, to 0.015 eV/Å unless a doubt says otherwise.", "dft": "Plane-wave PAW DFT in VASP 6.6.1, with a cutoff of 520 eV, a 2×2 mesh of k-points shifted from Γ by 0.5 and 0.5 of a step, Gaussian smearing of 0.01 eV, a dipole correction, and no spin unless a note says so. A value is r²SCAN+rVV10's unless it names another method.", "vibrations": "Each method's force constants are from central differences of its forces, at ±0.03 Å, or ±0.015 Å for an H on C, N, O, F or another H. Only the atoms whose positions are listed move: the added and the reacting groups, some other groups whose bond to H the step stretches, shortens or turns, and some of the atoms that hold them. The others are held in place, and atoms that a translation of the slab relates share their constants.", "bands": "A band gathers nearby modes with one assignment, and gives their summed intensity and their mean wavenumber, weighted by the intensities of r²SCAN+rVV10's modes. Another method's modes, and those with every moving H replaced by D, are matched by overlap, and left out where that is poor. Modes under 300 cm⁻¹ aren't given, nor the slab's own, nor most that are dark because like groups move out of phase. A band's coupling is the kinetic energy that the held neighbours would have as free masses, as a share of its own. It's stated from 4%, where the band is less sure, and the band is left out from 8%, or from 30% for a ligand's own motion. Some that are given still lie among the slab's own phonons, and would mix with them.", "assignments": "Our code makes the assignments, by each bond's share of the potential energy and the bends' kinetic energies. Shares are rough for bends, and for bonds in a ring or a bridge, so a name with a share under half is unsure too. “On” lists a group's bonded neighbours, and a dash says nothing of a bond's order. Symmetric and antisymmetric compare a bridge's bonds to like atoms, and otherwise the like bonds of the atom that is named first. A skeletal bend changes the directions of the named atom's bonds to heavy atoms. Its share is scaled down above 1100 cm⁻¹, where such motion is mostly recoil. A force constant is the Cartesian one between the bond's two atoms, along the bond, and not a valence one.", "intensities": "An intensity is the usual double-harmonic one, per mole of cells, for only the named directions of the field. The normal one is from the slope of the whole cell's dipole, so it includes the slab's screening, and is that for a field in the vacuum. That slope is found from the forces in fields of ±0.1 V/Å. The in-plane one sums both directions, from PBEsol's Born charges by perturbation theory, with no dipole correction. These are rough on so few k-points, and what their sum misses zero by is taken off the slab's own heavy atoms. ", "anharmonicity": "“With anharmonicity” is an estimate for stretches of H, which takes each bond as a Morse oscillator whose exponent is from DFT's forces at ±0.06 Å, with one exponent for all of a carbon's H. It's rough for hydrogen-bonded groups."}, "known_errors": ["Against 31 measured bands of groups on semiconductors, r²SCAN+rVV10's wavenumbers (with anharmonicity for stretches of H, and otherwise harmonic) are a median 0.6% off, or 12 cm⁻¹, with 12 too high. 30 are within 6%, and the worst is 7% off. Of 23 differences of 20 cm⁻¹ or more between like bands, 23 have the right sign, and their median error is 30%. That passed our marks, which were a median of 2.5%, nine in ten within 6%, four signs in five, and differences to 50%.", "Intensities weren't checked on surfaces. In 21 measured bands of 8 small gases, r²SCAN+rVV10's are a median 18% off, and lie between 0.7 and 1.6 times the measured ones, which are themselves unsure by 10 to 20%.", "On 10 structures, letting one more shell of atoms move moved the bands above 1200 cm⁻¹ by a median of under 0.1% (at most 0.9%), and moved or split the lower ones by a median 0.7% (at most 7.4%). The former's intensities of over 10 km/mol changed by a median of under 1% (at most 87%).", "On 10 structures, a cutoff of 800 eV with finer grids (or on a metal a finer k-mesh and semicore shells) moved the bands above 1200 cm⁻¹ by a median 0.4% (at most 0.9%), and moved or split the lower ones by a median 0.2% (at most 2.1%). The former's intensities of over 10 km/mol changed by a median 3% (at most 25%).", "Wavenumbers are unscaled, and are for this one structure at rest, with its periodic images moving in phase. Overtones, Fermi resonances, line widths, temperature, other conformers and sites, and coupling to groups that are held are all left out."], "before_the_step": {"moving_atoms": "Si₄H₄", "modes_given": "12 of 24", "bands": [{"assignment": "Si–H stretch of SiH on three Si", "at": "Si46 Si49 Si50 Si53", "modes": 4, "harmonic_per_cm": {"r²SCAN+rVV10": 2150, "rev-vdW-DF2": 2073, "PBEsol": 2089}, "range_per_cm": [2144, 2150], "with_anharmonicity_per_cm": 2068, "harmonic_with_D_per_cm": 1546, "in_plane_intensity_km_per_mol": {"PBEsol": 0.0}, "bond_Å": {"r²SCAN+rVV10": 1.495, "rev-vdW-DF2": 1.508, "PBEsol": 1.509}, "force_constant_eV_per_Å2": 15.9}, {"assignment": "bend of SiH on three Si", "at": "Si46 Si49 Si50 Si53", "modes": 8, "harmonic_per_cm": {"r²SCAN+rVV10": 626, "rev-vdW-DF2": 601, "PBEsol": 591}, "range_per_cm": [620, 637], "harmonic_with_D_per_cm": 466, "normal_intensity_km_per_mol": {"r²SCAN+rVV10": 0.0, "rev-vdW-DF2": 0.0, "PBEsol": 0.0}}], "agreement": "rev-vdW-DF2's wavenumbers lie a mean 3.8% below r²SCAN+rVV10's. PBEsol's wavenumbers lie a mean 4.2% below r²SCAN+rVV10's.", "positions_Å": "Si46 3.85 4.44 13.27; Si49 7.69 4.44 13.27; Si50 5.77 7.77 13.27; Si53 9.61 7.77 13.27; H64 3.85 4.44 14.77; H67 7.69 4.44 14.77; H68 5.77 7.77 14.77; H71 9.61 7.77 14.77"}, "after_the_step": {"moving_atoms": "MoSi₄H₃O₂Cl", "modes_given": "13 of 33", "bands": [{"assignment": "Si–H stretch of SiH on three Si", "at": "Si46 Si50 Si53", "modes": 3, "harmonic_per_cm": {"r²SCAN+rVV10": 2171, "rev-vdW-DF2": 2095, "PBEsol": 2104}, "range_per_cm": [2165, 2174], "with_anharmonicity_per_cm": 2092, "harmonic_with_D_per_cm": 1561, "in_plane_intensity_km_per_mol": {"PBEsol": 1.6}, "bond_Å": {"r²SCAN+rVV10": 1.491, "rev-vdW-DF2": 1.504, "PBEsol": 1.506}, "force_constant_eV_per_Å2": 16.2}, {"assignment": "symmetric Mo–O stretch of O on Mo", "at": "O74 O75", "modes": 1, "harmonic_per_cm": {"r²SCAN+rVV10": 1010, "rev-vdW-DF2": 975, "PBEsol": 994}, "harmonic_with_D_per_cm": 1010, "bond_Å": {"r²SCAN+rVV10": 1.687, "rev-vdW-DF2": 1.7, "PBEsol": 1.69}, "force_constant_eV_per_Å2": 48.7}, {"assignment": "antisymmetric Mo–O stretch of O on Mo", "at": "O74 O75", "modes": 1, "harmonic_per_cm": {"r²SCAN+rVV10": 975, "rev-vdW-DF2": 945, "PBEsol": 963}, "harmonic_with_D_per_cm": 975, "normal_intensity_km_per_mol": {"r²SCAN+rVV10": 0.0, "rev-vdW-DF2": 0.0, "PBEsol": 0.0}, "bond_Å": {"r²SCAN+rVV10": 1.687, "rev-vdW-DF2": 1.7, "PBEsol": 1.69}, "force_constant_eV_per_Å2": 48.7}, {"assignment": "bend of SiH on three Si", "at": "Si46 Si50 Si53", "modes": 6, "harmonic_per_cm": {"r²SCAN+rVV10": 627, "rev-vdW-DF2": 603, "PBEsol": 591}, "range_per_cm": [620, 636], "harmonic_with_D_per_cm": 467, "normal_intensity_km_per_mol": {"r²SCAN+rVV10": 0.2, "rev-vdW-DF2": 0.2, "PBEsol": 0.2}}, {"assignment": "Mo–Cl stretch of Cl on Mo", "at": "Cl77", "mixed_with": "skeletal bend at Mo on Cl, two O and Si (17%)", "modes": 1, "harmonic_per_cm": {"r²SCAN+rVV10": 441, "rev-vdW-DF2": 429, "PBEsol": 438}, "harmonic_with_D_per_cm": 441, "bond_Å": {"r²SCAN+rVV10": 2.257, "rev-vdW-DF2": 2.262, "PBEsol": 2.247}, "force_constant_eV_per_Å2": 16.2}, {"assignment": "skeletal bend at Mo on Cl, two O and Si", "at": "Mo73", "share_percent": 60, "mixed_with": "motion of the slab's own bonds (20%)", "coupling_percent": 5, "modes": 1, "harmonic_per_cm": {"r²SCAN+rVV10": 321, "rev-vdW-DF2": 308, "PBEsol": 313}, "harmonic_with_D_per_cm": 321, "normal_intensity_km_per_mol": {"r²SCAN+rVV10": 0.4, "rev-vdW-DF2": 0.2, "PBEsol": 0.2}, "in_plane_intensity_km_per_mol": {"PBEsol": 1.4}}], "agreement": "rev-vdW-DF2's wavenumbers lie a mean 3.4% below r²SCAN+rVV10's, and it agrees on the order of 3 of 3 pairs of bands 20 to 200 cm⁻¹ apart. PBEsol's wavenumbers lie a mean 2.5% below r²SCAN+rVV10's, and it agrees on the order of 3 of 3 pairs of bands 20 to 200 cm⁻¹ apart.", "positions_Å": "Si46 3.84 4.44 13.28; Si49 7.69 4.44 13.24; Si50 5.76 7.77 13.28; Si53 9.61 7.78 13.29; H64 3.81 4.46 14.77; H68 5.73 7.78 14.78; H71 9.64 7.78 14.78; Mo73 7.62 4.50 15.78; O74 6.12 3.81 16.13; O75 7.57 6.16 16.10; Cl77 9.38 3.43 16.71"}, "difference_spectrum": {"about": "r²SCAN+rVV10's harmonic spectrum of the moving groups alone, after the step less before, for a field along the normal, with Gaussian lines 20 cm⁻¹ wide at half height. These are its largest peaks above 1080 cm⁻¹ that come from the bands given, each as the km/mol of one line of the same height. A band that only shifts makes a loss beside a gain, though one of the two can be too low or too weak to be listed. Gases aren't included. Nor are any groups that were held, whose intensities can change by as much or more, as an adsorbate screens or turns them.", "peaks": [{"per_cm": 2174, "mostly": "Si–H stretch of SiH on three Si"}, {"per_cm": 2150, "mostly": "Si–H stretch of SiH on three Si"}], "held_groups": "By PBEsol's forces in fields of ±0.1 V/Å, and with each bond as a local mode, the held bonds' stretches' summed normal intensity goes from 57 to 25 km/mol for 5 Si–H."}, "run_times": ["r²SCAN+rVV10 relaxation in VASP, after a rough warm-up in PBEsol, 2 runs (72 to 75 atoms): 293 to 1,571 s each on 32 vCPUs (AMD EPYC, Intel Xeon).", "r²SCAN+rVV10 force constants and dipole derivatives by finite differences in VASP, after a rough warm-up in PBEsol, 4 runs (72 to 75 atoms): 1,819 to 4,965 s each on 32 vCPUs (AMD EPYC).", "r²SCAN+rVV10 forces in two fields along the normal in VASP, after a rough warm-up in PBEsol, 2 runs (72 to 75 atoms): 453 to 1,104 s each on 32 vCPUs (AMD EPYC).", "rev-vdW-DF2 relaxation in VASP, after a rough warm-up in PBEsol, 2 runs (72 to 75 atoms): 355 to 760 s each on 16 vCPUs (AMD EPYC, Intel Xeon).", "rev-vdW-DF2 force constants and dipole derivatives by finite differences in VASP, after a rough warm-up in PBEsol, 3 runs (72 to 75 atoms): 1,239 to 10,178 s each on 16 vCPUs (AMD EPYC).", "rev-vdW-DF2 forces in two fields along the normal in VASP, after a rough warm-up in PBEsol, 2 runs (72 to 75 atoms): 496 to 537 s each on 16 vCPUs (AMD EPYC).", "PBEsol relaxation in VASP, after a rough warm-up in PBEsol, 2 runs (72 to 75 atoms): 178 to 383 s each on 16 vCPUs (AMD EPYC, Intel Xeon).", "PBEsol force constants and dipole derivatives by finite differences in VASP, after a rough warm-up in PBEsol, 3 runs (72 to 75 atoms): 943 to 5,155 s each on 16 vCPUs (AMD EPYC, Intel Xeon).", "PBEsol Born charges by perturbation theory in VASP, after a rough warm-up in PBEsol, 2 runs (72 to 75 atoms): 1,040 to 4,574 s each on 16 vCPUs (AMD EPYC, Intel Xeon).", "PBEsol forces in two fields along the normal in VASP, after a rough warm-up in PBEsol, 2 runs (72 to 75 atoms): 245 to 462 s each on 16 vCPUs (AMD EPYC)."]}